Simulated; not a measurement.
{"formula": "BaMg5In2", "space_group": "Immm", "property": "electric field gradients and quadrupole couplings", "method": {"name": "r²SCAN", "program": "dft", "known_error": "In our tests on 74 crystals, 83 quadrupole couplings of various elements lay typically 10% from the measured ones, and within 25% four times in five, though small ones can be far off."}, "notes": ["Spin–orbit coupling is left out, which can move the gradients at and beside In. In our tests it moved some heavy elements' by next to nothing, and Bi's in Bi₂Se₃ by over half."], "caution": "Some of these results are doubtful; see the notes after them.", "values": {"sites": null}, "structure": {"cell": {"a": 4.661, "b": 8.494, "c": 11.216}, "sites": [["Ba", "2a", 0, 0, 0], ["Mg", "2d", 0.5, 0, 0.5], ["Mg", "8l", 0, 0.1809, 0.3504], ["In", "4j", 0.5, 0, 0.2452]], "relaxed_in": "r²SCAN", "starting_structure": "a calculated one from the Alexandria database"}, "ground_state": {"method": "r²SCAN", "program": "dft", "energy_above_hull_meV_per_atom": 12, "magnetic_order": "none"}, "notes_on_the_results": {"notes": ["The gradients are for atoms at rest. Vzz is the tensor's principal value of largest size, in 10²¹ V/m², and η its asymmetry. C_Q is the size of eQVzz/h, for ¹¹⁵In, which has spin 9/2 and Q = +772 mb (Stone, IAEA, INDC(NDS)-0833, 2021). A site's number counts its element's sites in the structure's order. None is given as a value, since a gradient at In didn't settle.", "The gradient at In didn't settle, since its Vzz of about +0.39 changes by 0.13 on a coarser mesh of k-points.", "Vzz at other sites: Ba +6.75, Mg1 −1.64, Mg2 −0.65.", "At another element's site that isn't called unsure, a coarser mesh of k-points may change the gradient by up to a quarter, or by 0.04 × 10²¹ V/m² where it is small."]}, "run_times": {"this_property": ["r²SCAN single point with electric field gradients, 2 runs (8 atoms): 11 s (864 k-points) and 18 s (2,160 k-points) on 16 vCPUs (AMD EPYC)."]}}